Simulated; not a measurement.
{"formula": "CdS", "space_group": "R3m", "property": "Pockels effect", "method": {"name": "r²SCAN perturbation theory for χ⁽²⁾, the Raman tensors and the Born charges, and r²SCAN+rVV10 finite displacements for the vibrations at Γ, in a clamped cell at 0 K and at low optical frequency", "program": "The DFT code, with our own scripts for combining those by Veithen, Gonze and Ghosez's formula", "known_error": "In our tests on ten bulk crystals with gaps over 1.5 eV in r²SCAN, a main entry was typically 16% from the measured one and 0.6 to 1.3 times it, but three or four times off against films of AlN and GaN, and other entries were rougher."}, "notes": ["r is in Voigt's notation, with x along a and z along c. Symmetry gives the entries that aren't listed, and all change sign in the inverted crystal.", "Each largest value is over all polarisations of the light and directions of the field. The field's sense, which isn't given, is the one that makes r positive, and its parts' signs follow that.", "A field E changes the refractive index n by −n³rE/2.", "The remaining notes are on the crystal's structure and ground state.", "The gap in r²SCAN+rVV10 is typically 20 to 30% too narrow, by our tests."], "values": {"largest_r_pm_per_V": 3.22, "largest_n3r_pm_per_V": 41.0, "largest_n3r_over_the_permittivity_along_the_field_pm_per_V": 4.55, "of_the_largest_r": {"light_polarised": "along c", "field": "along c", "electrons_part_pm_per_V": 1.89, "ions_part_pm_per_V": 1.33, "clamped_permittivity_along_the_field": 9.01, "vibrations_that_give_most": [{"frequency_cm-1": 231, "part_pm_per_V": 1.33, "kinetic_energy": "78% on S and 22% on Cd"}]}, "r_pm_per_V": {"r33": -3.22, "r13": 1.67, "r51": 1.62, "r22": -0.86}, "electrons_parts_pm_per_V": {"r33": -1.89, "r13": 1.0, "r51": 0.99, "r22": -0.56}, "ions_parts_pm_per_V": {"r33": -1.33, "r13": 0.67, "r51": 0.63, "r22": -0.31}, "refractive_indices_for_light_polarised": {"across c": 2.325, "along c": 2.335}}, "measured": ["Measured on CdS (hexagonal (6mm), P63mc): refractive index 2.493 (at 600 nm, in the basal plane).", "Measured on CdS (P63mc): refractive index 2.48 (single crystal, along c).", "Measured on CdS (hexagonal, P63mc): refractive index 2.506 (at 589 nm, in the basal plane, 298 K).", "Measured on CdS (hexagonal, P63mc): refractive index 2.511 (at 600 nm, along c).", "Measured on CdS (phase not stated): refractive index 2.46 (in the basal plane, hexagonal 6mm).", "Measured on CdS (P63mc): refractive index 2.321 (at 1400 nm, along c, 295 K)."], "structure": {"cell": {"a": 4.141, "c": 30.343}, "sites": [["Cd", "3a", 0, 0, 0], ["Cd", "3a", 0, 0, 0.2221], ["Cd", "3a", 0, 0, 0.4444], ["S", "3a", 0, 0, 0.0836], ["S", "3a", 0, 0, 0.3057], ["S", "3a", 0, 0, 0.528]], "relaxed_in": "r²SCAN+rVV10", "starting_structure": "a calculated one from the Alexandria database"}, "ground_state": {"method": "r²SCAN+rVV10", "program": "dft", "energy_above_hull_meV_per_atom": 0, "magnetic_order": "none"}, "notes_on_the_results": {"notes": ["The electrons' response keeps r²SCAN's own gap, which is about 1.6 eV on its k-mesh, though a mesh can miss the band edges. The cell is clamped, as above its acoustic resonances, so the part that a piezoelectric strain adds is left out.", "The product n³r is largest for about the same light and field as r.", "The ratio of n³r to the clamped permittivity along the field is largest for about the same light and field as r."]}, "run_times": {"this_property": ["r²SCAN DFPT Raman tensors and χ⁽²⁾ with their ground state (6 atoms, 6×6×6 k-mesh, 10×10×10 k-mesh for the density and further k-points of its own for the field's response): 6.1 min on 16 vCPUs (AMD EPYC).", "r²SCAN+rVV10 finite-difference Γ-point phonons with their ground state (6 atoms, 98 k-points): 19 s on 16 vCPUs (AMD EPYC).", "r²SCAN DFPT permittivity and Born charges with their ground state (6 atoms, 98 k-points, 784-point k-mesh for the density and further k-points of its own for the field's response): 83 s on 4 vCPUs (AMD EPYC).", "Together these used 1.8 vCPU-hours."]}}